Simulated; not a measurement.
{"formula": "Y5ScN6", "space_group": "C2/m", "property": "point defect", "of": {"defect": "Sm on Y's site", "site": ["Y", "2a", 0, 0, 0]}, "method": {"name": "r²SCAN supercell at one k-point, searched from several starting structures in PBEsol, corrected for its size, and set against HSE06's band edges, with the 4f electrons of Sm held in the core, as many as Sm³⁺ has", "program": "VASP 6.6.1, with our DFT code for the band edges and the permittivity, and pydefect 0.10.1 for the correction", "known_error": "This sort of defect wasn't checked systematically, but donors' levels deeper than 0.1 eV were 0.4 eV from measured ones on average, and anion vacancies' 0.6 eV; any level at which the 4f shell of Sm gains or loses an electron is missing, and so is any charge that needs one; formation energies were 0.5 eV off for Schottky and Frenkel pairs, nearly all in halides, and a like calculation of neutral oxygen vacancies was 0.8 eV off."}, "notes": ["The 4f electrons of Sm are held in the core, so any band edge, level or trapping that they would bring is left out.", "N₂ is taken as no richer than at 1000 K and 1 bar, and all else is at 0 K.", "An electron that might trap itself beside it wasn't sought. Only the nearest neighbours are listed, so longer bonds may be left out."], "caution": "Some of these results are doubtful; see the notes after them.", "structure": {"cell": {"a": 5.923, "b": 10.26, "c": 5.92, "beta": 109.47}, "sites": [["Y", "2a", 0, 0, 0], ["Y", "4g", 0, 0.335, 0], ["Y", "4h", 0, 0.1669, 0.5], ["Sc", "2d", 0, 0.5, 0.5], ["N", "4i", 0.2568, 0, 0.7452], ["N", "8j", 0.2443, 0.3375, 0.7455]], "relaxed_in": "r²SCAN", "starting_structure": "a calculated one from the Alexandria database"}, "values": {"host_band_gap_eV": 1.07, "stable_charges": [0], "transition_levels": [], "formation_energy_with_fermi_level_at_valence_band_top_eV": {"0": 0.24}, "formation_energy_with_fermi_level_in_mid_gap_eV": 0.24, "growth_for_these_energies": {"favours_the_defect": "most", "chemical_potentials_from_elements_at_0_K_eV": {"Sm": 0.0, "Y": -0.43}, "in_equilibrium_with": ["the phases into which the crystal would decompose, in its place", "solid YN from the Materials Project", "solid SmN from the Materials Project"]}}, "ground_state": {"method": "r²SCAN", "program": "our DFT code", "energy_above_hull_meV_per_atom": 35, "magnetic_order": "none"}, "notes_on_the_results": {"notes": ["Charges from +2 to −2 were calculated, in a supercell of 60 atoms whose images lie 9.7 Å apart. There, at one mean-value k-point, away from Γ, VASP relaxed 18 defect structures with PBEsol, and then, with r²SCAN, the best at each charge that the defect held. A relaxation stops, often at its first step in the second functional, once it is predicted to gain under 4 meV more in the first or 8 meV in the second, and that gain is counted. One that runs out of steps may have up to 50 meV left. The size correction (after Kumagai and Oba) uses a static permittivity of 94 to 135 by axis. Of three sites it is on the one that is lowest at a charge of 0, by 0.00 and 0.03 eV in PBEsol. Its other charges were started only there, and on another site its levels may differ.", "Aligned by the mean electrostatic potential, HSE06's valence-band top lies 0.47 eV below r²SCAN's, and its conduction-band bottom 0.05 eV above r²SCAN's, whose gap is 0.55 eV with the supercell's settings. Unless it is said below, a deep level stays put while those edges move, so its depth changes by that edge's shift.", "The defect is neutral at every Fermi level, with no level in the gap.", "At a charge of 0, it has 6 N at 2.44 to 2.51 Å, where Y had 6 N at 2.41 to 2.47 Å.", "These energies put the crystal 35 meV per atom above its competing phases of other formulas, so it is taken as level with them, which narrows the chemical potentials' range or fixes them.", "With the Fermi level at the valence-band top, the formation energy is 2.69 eV at a charge of +2. By these runs that charge is never stable, and in a larger cell the defect may not keep it.", "The remaining notes are on the crystal's structure and ground state.", "At its size, the gap in r²SCAN is typically 20 to 40% too narrow, by our tests, and can be under half the real one."]}, "run_times": {"this_property": ["Our DFT code, r²SCAN single point (12 atoms, 4×4×4 k-mesh): 7 s on 4 vCPUs (AMD EPYC).", "Our DFT code, HSE06 single point with band energies (12 atoms, 100 k-points, bands at 5 k-points): 63 s on 16 vCPUs (AMD EPYC).", "Our DFT code, r²SCAN single point with band energies (12 atoms, 5×5×5 k-mesh, bands at 4 k-points): 13 s on 4 vCPUs (AMD EPYC).", "Our DFT code, r²SCAN DFPT Γ-point phonons, permittivity and Born charges with their ground state (12 atoms, 135 k-points, 525-point k-mesh for the density and further k-points of its own for the field's response): 1.7 min on 16 vCPUs (AMD EPYC).", "pydefect, finite-size charge corrections, 15 runs: 2 s each on 4 vCPUs (Intel Xeon), summing to 30 s.", "Its runs, timed or not, include those on the perfect crystal, and any on an element, but not those behind its hull of competing phases."]}}